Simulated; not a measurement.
{"material": "amorphous GeO₂", "defect": "B in place of Ge", "method": "These results are calculated by density functional theory, in the hybrid HSE06 unless a key names another functional. The film is modelled by 6 periodic cells, with no surface, which were chosen from 11 for a low energy and a wide gap. First the learned potential PET-MAD-S 1.6 quenched them from the melt at about 60 K/ps, with springs to keep hot anions from pairing. r²SCAN then aged each by keeping whichever of over 100 local disturbances lowered it, and r²SCAN+rVV10 relaxed it to zero stress. Plain r²SCAN then relaxed its atoms once more. Each site is a random Ge atom of a cell. The film only relaxes about the defect, and isn't melted or annealed with it, so an impurity that was there during growth may be bonded otherwise. Our plane-wave PAW DFT code relaxed each charge at fixed volume and spin, first in r²SCAN (500 eV) from distorted starts and from the neighbouring charges' structures, and then in HSE06 (450 eV) from the best of those, at the k-point (¼, ¼, ¼), with Γ too for the band edges. Spin–orbit coupling and zero-point motion are left out. Charged cells have Kumagai and Oba's correction, and vertical levels that of Gake et al., both in our own code, with the film's dielectric constants from perturbation theory in r²SCAN, at Γ in one to three of its cells.", "known_error": "In our tests, mostly on vacancies, H and main-group guests in oxides and nitrides, a site's thermodynamic level in HSE06 moved by 0.05 eV in VASP at the same structures (root mean square), by 0.2 in a cell four times as large, and by 0.2 with 60% more starts, which moved a mean of six sites by 0.1. Most hardly moved, and a few by 1 eV or more. Those starts moved HSE06's vertical levels by 0.4 eV, and formation energies in both HSE06 and r²SCAN by 0.2, apart from two sites in Si₃N₄. Where we compared them, HSE06's gaps of such cells lay from about 1.5 eV under measured ones (SiO₂ and AlN) to about 1 over (Nb₂O₅), so whether a level near an edge is in a real film's gap isn't settled.", "check_against_measurements": "In HSE06, eleven vertical levels in amorphous oxides were 0.9 eV from measured absorption, photoemission and detrapping energies (root mean square), which misses our bar of 0.6, though an absorption also has the attraction that these leave out. The error in a change was 1.2 eV, against 2.1 for predicting none. HSE06's thermodynamic levels in two silicate glasses failed against redox potentials in melts: under 80% of pairs were in order, and changes were worse than predicting none. A melt compensates each charge and these cells don't, and the errors follow the defect's charge, by about 1 eV for each unit.", "definitions": "A level is the Fermi level at which two relaxed charges are equal in energy, whatever barrier lies between them. A vertical level keeps the atoms of its first charge, and has no attraction between electron and hole. Each method's edges are its own highest filled and lowest empty levels of the same cell with nothing added. They can be tail states, and they and the film's own traps can lie on the miscoordinated atoms that a fast quench leaves. U is the level at which a charge gains an electron less that at which it loses one. It is given only at sites where every carrier is on or beside the defect, and the spin on the B changes in both steps with no bond between anions made or broken, so its mean needn't be the difference of the mean levels. A carrier counts as spread if under about half of it lies in a sphere of 15 atoms' volume. So small a cell can't hold a shallow, hydrogen-like state. A state with no unpaired electron is spin-restricted. Each method has its own state of each charge, which is the lowest that it found, except that one with a spread carrier has to be 0.7 eV lower to count, and one with a carrier trapped elsewhere 0.5 eV. Charges that weren't tried can be lower, as the film itself can trap further carriers. A bond is any contact within 0.45 Å of the covalent radii's sum that no third atom bridges at over 80°. Formation energies have the Fermi level at the method's own valence edge, and exchange atoms with α-rhombohedral B and Ge. They leave out what the glass itself gained, where undoing the defect shows a gain. If the B held all the change, its formal valence would be the charge plus 4. An atom's spin or share is that in its Voronoi cell.", "charges_tried": ["0", "−1"], "site": "6 of 6", "place_angstrom": [3.29, 4.46, 1.14], "bonds_of_the_Ge_that_was_there_in_r2scan": "O at 1.72, O at 1.73, O at 1.74, O at 1.76 Å", "the_host_cells_atoms_by_number_of_bonds_in_r2scan": {"Ge": {"4": 36}, "O": {"2": 72}}, "structure_before_relaxing_made_from_the_r2scan_host": {"lattice_angstrom": [[12.216, -0.336, -0.375], [-0.352, 12.298, 0.174], [-0.378, 0.186, 11.481]], "positions_angstrom": {"Ge1": [4.86, 0.44, 0.19], "Ge2": [6.83, 8.52, 10.1], "Ge3": [-0.54, 3.35, 10.43], "Ge4": [0.73, 9.36, 10.86], "Ge5": [4.32, 2.21, 8.97], "Ge6": [9.07, 8.0, 1.31], "Ge7": [1.39, 0.42, 5.83], "Ge8": [5.92, 10.61, 8.27], "Ge9": [1.84, 3.31, 5.37], "Ge10": [2.24, 6.26, 4.77], "Ge11": [1.4, 2.48, 8.1], "Ge12": [11.34, 9.26, 7.46], "Ge13": [0.03, 0.58, 3.05], "Ge14": [2.13, 7.08, 8.0], "Ge15": [7.05, 9.04, 5.98], "Ge16": [1.27, 8.75, 3.51], "Ge17": [6.58, 1.39, 7.22], "Ge18": [6.08, 2.75, 1.65], "Ge19": [10.29, 5.98, 3.48], "Ge20": [4.14, 5.23, 9.86], "Ge21": [1.81, 9.72, 6.42], "Ge22": [4.03, 10.02, 10.54], "Ge23": [-0.35, 6.58, 10.3], "Ge24": [3.63, 7.49, 2.4], "Ge25": [1.88, 1.79, 1.03], "Ge26": [6.91, 4.95, 11.27], "Ge27": [7.38, 5.02, 2.96], "Ge28": [11.21, 3.07, 3.67], "Ge29": [9.01, 1.97, 5.55], "Ge30": [6.43, 7.96, 3.19], "Ge31": [9.42, 6.96, 6.29], "Ge32": [11.46, 10.01, 1.29], "Ge33": [9.22, 1.82, 8.48], "Ge34": [9.28, 11.52, 6.87], "Ge35": [8.71, 6.24, 9.04], "O36": [11.63, 1.87, 2.5], "O37": [2.03, 3.4, 1.7], "O38": [2.29, 3.55, 7.04], "O39": [2.88, 4.55, 10.86], "O40": [0.54, 10.41, 0.48], "O41": [0.18, 3.42, 8.85], "O42": [-0.02, 9.72, 9.33], "O43": [9.75, 2.62, 7.01], "O44": [10.88, 11.55, 1.84], "O45": [1.59, 0.6, 2.27], "O46": [3.52, 6.52, 8.88], "O47": [2.37, 8.69, 2.14], "O48": [0.56, 1.89, -0.12], "O49": [5.15, 1.23, 10.16], "O50": [9.58, 0.33, 5.34], "O51": [1.99, 6.26, 6.47], "O52": [7.41, 7.42, 8.84], "O53": [8.11, 7.6, -0.08], "O54": [2.33, 1.67, 4.97], "O55": [-0.35, 4.98, 11.04], "O56": [7.47, 2.04, 8.59], "O57": [10.27, 6.95, 2.03], "O58": [6.99, 3.31, 3.04], "O59": [6.51, 3.29, 11.62], "O60": [4.78, 3.91, 1.82], "O61": [9.41, 0.08, 8.22], "O62": [2.63, 1.84, 9.15], "O63": [5.15, 8.23, 2.01], "O64": [6.4, 11.95, 7.29], "O65": [4.89, 1.72, 7.39], "O66": [8.73, 5.37, 3.98], "O67": [9.08, 5.65, 7.42], "O68": [2.01, 11.43, 6.69], "O69": [8.31, 10.18, 6.35], "O70": [6.22, 6.23, 3.46], "O71": [10.04, 9.28, 0.63], "O72": [10.02, 8.15, 7.45], "O73": [4.78, 3.89, 8.95], "O74": [5.81, 9.23, 7.19], "O75": [5.75, 1.04, 1.59], "O76": [2.24, 9.49, 4.76], "O77": [9.56, 2.81, 4.15], "O78": [-0.15, 12.2, 4.83], "O79": [3.34, 1.26, 0.28], "O80": [10.88, 10.87, 7.05], "O81": [10.2, 6.75, 9.81], "O82": [3.65, 7.04, 4.11], "O83": [11.3, 4.65, 2.97], "O84": [0.3, 7.75, 11.42], "O85": [0.6, 6.76, 8.8], "O86": [2.43, 4.57, 4.33], "O87": [7.99, 8.47, 2.6], "O88": [8.1, 4.91, 10.01], "O89": [4.17, 11.19, 11.86], "O90": [10.01, 2.49, 9.87], "O91": [5.13, 8.65, 10.6], "O92": [2.62, 8.74, 7.64], "O93": [0.89, 7.09, 3.99], "O94": [7.26, 2.0, 5.72], "O95": [0.08, 3.34, 5.4], "O96": [2.45, 9.33, 10.61], "O97": [4.36, 10.87, 9.03], "O98": [10.63, 6.73, 5.05], "O99": [-0.19, 9.58, 3.14], "O100": [7.88, 5.41, 1.32], "O101": [7.87, 7.52, 5.71], "O102": [6.14, 9.1, 4.48], "O103": [7.12, 10.16, 9.5], "O104": [0.17, 9.12, 6.52], "O105": [5.48, 5.87, 10.8], "O106": [0.64, 1.18, 7.22], "O107": [3.06, 6.14, 1.46], "B108": [3.29, 4.46, 1.14]}}, "gap_in_hse06_ev": 5.16, "gap_in_r2scan_ev": 3.88, "levels": [{"charges": "0/−1", "above_valence_edge_in_hse06_ev": 2.08, "below_conduction_edge_in_hse06_ev": 3.08, "above_valence_edge_in_r2scan_ev": 1.23, "notes_on_hse06": ["Here the spin changes on the atoms beside the B, and hardly on the B itself."]}], "vertical_levels": [{"from_charge": "0", "to_charge": "−1", "above_valence_edge_in_hse06_ev": 4.71, "below_conduction_edge_in_hse06_ev": 0.44}, {"from_charge": "−1", "to_charge": "0", "above_valence_edge_in_hse06_ev": 0.54, "below_conduction_edge_in_hse06_ev": 4.62}], "states_in_hse06": [{"charge": "0", "unpaired_electrons": 1, "carriers": "on or beside the defect", "lowest_of_the_charges_tried_at_fermi_levels": "below 2.08 eV", "formation_energy_in_r2scan_ev": -0.03, "bonds_of_the_added_B": "O at 1.36, O at 1.36, O at 1.36 Å", "atoms_with_most_spin": [{"atom": "O37", "spin": 0.9, "from_the_added_atom_angstrom": 1.4, "bonds": "B at 1.36 Å"}], "other_minima": [{"uncorrected_energy_over_this_in_hse06_ev": 0.32, "unpaired_electrons": 1}, {"uncorrected_energy_over_this_in_hse06_ev": 0.55, "unpaired_electrons": 1}], "unpaired_electrons_tried_in_either_method": [1], "starts": {"HSE06": 4, "r²SCAN": 13}, "largest_force_ev_per_angstrom": 0.042, "relaxed_positions_of_atoms_that_moved_over_0.15_angstrom": {"Ge1": [4.77, 0.22, 0.39], "Ge3": [-0.4, 3.37, 10.56], "Ge4": [0.77, 9.34, 10.71], "Ge5": [4.18, 2.17, 9.2], "Ge6": [9.12, 8.28, 1.36], "Ge13": [0.15, 0.9, 3.03], "Ge17": [6.65, 1.47, 7.57], "Ge18": [5.49, 2.79, 1.56], "Ge19": [9.98, 5.91, 3.43], "Ge20": [3.96, 5.44, 9.92], "Ge24": [3.79, 7.59, 2.42], "Ge25": [2.4, 1.96, 1.15], "Ge26": [6.74, 4.92, 11.2], "Ge27": [7.02, 5.23, 2.79], "Ge29": [9.07, 2.14, 5.94], "Ge30": [6.47, 8.41, 3.15], "Ge32": [11.67, 10.13, 1.21], "Ge33": [9.34, 1.67, 8.85], "O36": [11.1, 1.76, 2.66], "O37": [1.77, 5.25, 1.5], "O39": [2.54, 5.34, 10.93], "O40": [0.64, 10.39, 0.32], "O42": [0.05, 9.67, 9.16], "O43": [9.81, 2.62, 7.45], "O44": [11.52, 11.81, 1.55], "O45": [1.66, 1.74, 2.7], "O46": [3.53, 6.5, 8.64], "O47": [2.35, 8.51, 2.04], "O48": [1.08, 2.39, 0.13], "O49": [4.93, 1.2, 10.41], "O50": [9.54, 0.49, 5.58], "O53": [8.16, 7.78, 0.01], "O54": [2.58, 1.66, 5.23], "O55": [-0.49, 5.05, 10.99], "O56": [7.6, 1.87, 9.0], "O57": [10.07, 7.03, 2.1], "O58": [6.01, 3.79, 2.9], "O59": [6.09, 3.37, 11.65], "O60": [3.77, 3.08, 1.23], "O61": [9.56, -0.03, 8.43], "O62": [2.5, 1.73, 9.21], "O63": [5.08, 8.72, 2.15], "O64": [6.43, 12.05, 7.45], "O65": [4.97, 1.85, 7.69], "O66": [8.4, 5.28, 3.83], "O67": [8.93, 5.65, 7.4], "O69": [8.32, 10.26, 6.51], "O70": [6.17, 6.67, 3.25], "O71": [10.12, 9.54, 0.71], "O73": [4.39, 3.88, 9.33], "O75": [5.6, 1.04, 1.72], "O77": [9.6, 3.11, 4.65], "O78": [0.03, 12.32, 4.7], "O79": [3.05, 0.43, 0.63], "O83": [11.06, 4.63, 2.95], "O87": [8.02, 8.91, 2.57], "O89": [4.38, 11.02, 11.92], "O90": [10.26, 2.2, 10.23], "O92": [2.55, 8.71, 7.51], "O94": [7.33, 2.23, 6.15], "O95": [0.2, 3.25, 5.23], "O98": [10.4, 6.59, 4.99], "O100": [7.74, 5.38, 1.21], "O102": [6.23, 9.42, 4.54], "O104": [0.13, 9.12, 6.35], "O105": [5.44, 5.96, 10.66], "O107": [3.89, 6.22, 1.34], "B108": [2.86, 5.53, 0.75]}}, {"charge": "−1", "unpaired_electrons": 0, "lowest_of_the_charges_tried_at_fermi_levels": "above 2.08 eV", "formation_energy_in_r2scan_ev": 1.19, "correction_included_in_hse06_ev": 0.39, "bonds_of_the_added_B": "O at 1.44, O at 1.47, O at 1.47, O at 1.49 Å", "other_minima": [{"uncorrected_energy_over_this_in_hse06_ev": 0.29, "unpaired_electrons": 0}], "unpaired_electrons_tried_in_either_method": [0], "starts": {"HSE06": 2, "r²SCAN": 9}, "largest_force_ev_per_angstrom": 0.036, "relaxed_positions_of_atoms_that_moved_over_0.15_angstrom": {"Ge1": [4.64, 0.43, 0.39], "Ge3": [-0.68, 3.25, 10.55], "Ge4": [0.84, 9.24, 10.74], "Ge5": [4.15, 2.27, 9.19], "Ge7": [1.57, 0.31, 5.85], "Ge9": [1.81, 3.17, 5.45], "Ge10": [2.27, 6.06, 4.74], "Ge11": [1.26, 2.33, 8.21], "Ge13": [0.04, 0.75, 3.14], "Ge14": [2.21, 6.98, 7.92], "Ge16": [1.39, 8.42, 3.36], "Ge17": [6.4, 1.39, 7.43], "Ge18": [5.95, 2.84, 1.4], "Ge19": [10.15, 5.86, 3.42], "Ge21": [1.83, 9.6, 6.23], "Ge23": [-0.3, 6.5, 10.17], "Ge24": [3.84, 7.12, 2.35], "Ge25": [1.98, 2.21, 1.2], "Ge27": [7.15, 5.21, 2.85], "Ge28": [10.98, 2.94, 3.8], "Ge29": [8.87, 2.08, 5.89], "Ge30": [6.44, 8.23, 3.14], "Ge32": [11.72, 9.97, 1.25], "Ge33": [9.03, 1.76, 8.81], "Ge34": [9.23, 11.58, 7.07], "O36": [10.92, 1.54, 2.78], "O37": [2.42, 3.85, 1.43], "O38": [2.0, 3.51, 7.16], "O39": [2.79, 5.22, 10.97], "O40": [0.68, 10.3, 0.35], "O41": [-0.17, 2.97, 8.91], "O42": [0.14, 9.56, 9.18], "O43": [9.5, 2.69, 7.4], "O44": [11.46, 11.62, 1.69], "O45": [1.44, 1.7, 2.78], "O46": [3.68, 6.54, 8.71], "O47": [2.4, 8.09, 1.98], "O48": [0.55, 2.08, 0.19], "O49": [4.9, 1.27, 10.39], "O50": [9.51, 0.48, 5.63], "O53": [8.35, 7.72, -0.17], "O54": [2.57, 1.62, 5.25], "O55": [-0.49, 4.94, 10.9], "O56": [7.28, 1.9, 8.87], "O58": [6.36, 3.65, 2.91], "O59": [6.87, 3.3, 11.72], "O60": [4.6, 3.52, 0.56], "O61": [9.3, 0.05, 8.45], "O62": [2.45, 2.0, 9.43], "O63": [5.06, 8.36, 2.07], "O65": [4.71, 1.68, 7.63], "O66": [8.55, 5.33, 3.85], "O68": [2.22, 11.27, 6.48], "O70": [6.22, 6.52, 3.5], "O71": [10.16, 9.41, 0.76], "O72": [10.06, 8.18, 7.31], "O73": [4.62, 3.92, 9.07], "O76": [2.3, 9.26, 4.6], "O77": [9.44, 3.04, 4.59], "O78": [0.02, 12.19, 4.82], "O79": [3.0, 0.86, 0.72], "O80": [10.81, 10.91, 7.28], "O81": [10.3, 6.8, 9.61], "O82": [3.66, 6.86, 4.1], "O83": [11.12, 4.48, 3.0], "O84": [0.35, 7.66, 11.3], "O85": [0.69, 6.59, 8.72], "O86": [2.43, 4.36, 4.39], "O87": [7.99, 8.66, 2.48], "O88": [8.27, 4.96, 10.02], "O90": [9.87, 2.34, 10.2], "O91": [5.26, 8.69, 10.73], "O92": [2.55, 8.64, 7.49], "O93": [0.89, 6.86, 3.99], "O94": [7.12, 2.11, 6.0], "O95": [0.06, 3.03, 5.31], "O96": [2.56, 9.21, 10.57], "O98": [10.53, 6.63, 4.96], "O99": [0.01, 9.38, 3.0], "O100": [7.74, 5.6, 1.25], "O102": [6.23, 9.36, 4.44], "O104": [0.11, 9.32, 6.34], "O105": [5.67, 5.9, 10.58], "O106": [0.83, 0.9, 7.32], "O107": [4.11, 5.6, 1.63], "B108": [3.54, 4.52, 0.81]}}]}